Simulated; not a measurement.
{"formula": "Hf4Zn3Ga", "space_group": "Pmm2", "property": "electric field gradients and quadrupole couplings", "method": {"name": "r²SCAN", "program": "dft", "known_error": "In our tests on 74 crystals, 83 quadrupole couplings of various elements lay typically 10% from the measured ones, and within 25% four times in five, though small ones can be far off."}, "notes": ["The gradients are for atoms at rest. Vzz is the tensor's principal value of largest size. A coupling is the size of eQVzz/h, for the isotope's tabulated quadrupole moment Q (Stone, IAEA, INDC(NDS)-0833, 2021). A site's number counts its element's sites in the structure's order.", "Spin–orbit coupling is left out, which can move the gradients at and beside Hf. In our tests it moved some heavy elements' by next to nothing, and Bi's in Bi₂Se₃ by over half."], "values": {"sites": {"Hf1": {"Vzz_1e21_V_per_m2": -15.6, "asymmetry": 0.49, "isotope": "177Hf", "quadrupole_coupling_size_MHz": 1274, "highest_NQR_line_MHz": 266}, "Hf2": {"Vzz_1e21_V_per_m2": -16.3, "asymmetry": 0.2, "isotope": "177Hf", "quadrupole_coupling_size_MHz": 1332, "highest_NQR_line_MHz": 284}, "Hf3": {"Vzz_1e21_V_per_m2": -20.1, "asymmetry": 0.09, "isotope": "177Hf", "quadrupole_coupling_size_MHz": 1640, "highest_NQR_line_MHz": 351}, "Hf4": {"Vzz_1e21_V_per_m2": -21.0, "asymmetry": 0.03, "isotope": "177Hf", "quadrupole_coupling_size_MHz": 1711, "highest_NQR_line_MHz": 367}, "Zn1": {"Vzz_1e21_V_per_m2": 6.33, "asymmetry": 0.01, "isotope": "67Zn", "quadrupole_coupling_size_MHz": 18.7, "highest_NQR_line_MHz": 5.6}, "Zn2": {"Vzz_1e21_V_per_m2": 6.55, "asymmetry": 0.01, "isotope": "67Zn", "quadrupole_coupling_size_MHz": 19.3, "highest_NQR_line_MHz": 5.79}, "Zn3": {"Vzz_1e21_V_per_m2": 4.66, "asymmetry": 0.18, "isotope": "67Zn", "quadrupole_coupling_size_MHz": 13.7, "highest_NQR_line_MHz": 4.1}, "Ga": {"Vzz_1e21_V_per_m2": 6.77, "asymmetry": 0.03, "Vzz_axis": "along a", "isotope": "69Ga", "quadrupole_coupling_size_MHz": 28.0, "highest_NQR_line_MHz": 14.0}}}, "structure": {"cell": {"a": 3.326, "b": 4.076, "c": 10.715}, "sites": [["Hf", "1a", 0, 0, 0], ["Hf", "1b", 0, 0.5, 0.3296], ["Hf", "1c", 0.5, 0, 0.5019], ["Hf", "1d", 0.5, 0.5, 0.8278], ["Zn", "1a", 0, 0, 0.7332], ["Zn", "1b", 0, 0.5, 0.5966], ["Zn", "1c", 0.5, 0, 0.2352], ["Ga", "1d", 0.5, 0.5, 0.0964]], "relaxed_in": "r²SCAN", "starting_structure": "a calculated one from the Alexandria database"}, "ground_state": {"method": "r²SCAN", "program": "dft", "energy_above_hull_meV_per_atom": 36, "magnetic_order": "none"}, "notes_on_the_results": {"notes": ["By Löwdin's projections, Ga's p orbital along the axis of Vzz holds 0.83 electrons, and the two across it 1.03 each on average. These counts move charge from anions to cations, so they compare only between sites with like neighbours, and to about 0.03 electron. In our tests such counts followed large changes of a gradient, but not always those of about 10%.", "At Hf1, Hf2, Hf3, Hf4, Zn1, Zn2 and Zn3, a coarser mesh of k-points may change the gradient by up to a quarter, or by 0.04 × 10²¹ V/m² where it is small."]}, "run_times": {"this_property": ["r²SCAN single point with electric field gradients, 2 runs (8 atoms): 35 s (1,232 k-points) and 69 s (2,700 k-points) on 16 vCPUs (AMD EPYC).", "r²SCAN single point (8 atoms, 594 k-points): 98 s on 4 vCPUs (AMD EPYC).", "Together these used 34 vCPU-minutes."]}}